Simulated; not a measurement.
{"formula": "AlWO4", "space_group": "P2_1/c", "property": "refractive index and optical absorption", "method": {"name": "r²SCAN+U by independent particles, moved to HSE06's gap, without excitons, local fields, phonons or spin–orbit coupling", "program": "our DFT code", "known_error": "We have no test on magnets, and in our tests on 54 other crystals with direct gaps over 1.2 eV, it missed the refractive index measured below the gap by 3% on average."}, "notes": ["Those differ slightly, which adds to the error of any difference between the runs, and can by itself fail a check.", "In a magnet one shift for all transitions is crude, and those within an ion's own shell, which colour many such crystals, are missing. If p, d or f levels of W form a band edge, spin–orbit coupling mixes them, which can brighten a weak or forbidden transition, though not one that parity forbids, and can shrink the spread between polarisations.", "Spin–orbit coupling, which is left out, may change the gap and this spectrum.", "The onsets share the error of HSE06's gap. In our one test on a magnet of a 4d or 5d metal HSE06's gap was about 2 eV wider than the measured one, and in 44 magnetic insulators of 3d metals it missed by 0.7 eV on average.", "The remaining notes are on the crystal's structure and ground state.", "The gap in r²SCAN+U may be too narrow, but a U on Mo or W can also open a gap in a crystal that is really a metal.", "The magnetic orders were compared without spin–orbit coupling, which is strong on W, and can change which is lowest.", "r²SCAN+U can choose the wrong magnetic order, or give one to a crystal that really has none.", "A U can give moments to a compound with one d electron that really has none, as it does the metal SrVO₃, and VO₂, whose ions really pair."], "caution": "Some of these results are doubtful; see the notes after them.", "structure": {"cell": {"a": 5.405, "b": 4.499, "c": 5.431, "beta": 112.84}, "sites": [["Al", "2a", 0, 0, 0], ["W", "2d", 0.5, 0, 0.5], ["O", "4e", 0.1468, 0.197, 0.3392], ["O", "4e", 0.3404, 0.6929, 0.64]], "relaxed_in": "r²SCAN+U (U = 3 eV on W)", "starting_structure": "a calculated one from the Alexandria database"}, "values": {"refractive_index_at_long_wavelengths": 2.33, "electronic_permittivity": 5.42, "refractive_index_at_589_nm": 2.42, "refractive_index_at_589_nm_by_polarisation": {"at 16° from c": 2.27, "along b": 2.38, "at 39° from a": 2.6}, "birefringence_at_long_wavelengths": 0.144, "birefringence_at_589_nm": 0.329, "abbe_number": null, "onset_of_direct_absorption_at_1_per_μm_eV": 1.06, "onset_above_band_gap_eV": 0.38, "onset_of_direct_absorption_at_10_per_μm_eV": 3.25, "direct_absorption_at_589_nm_per_μm": 1.5, "efficiency_of_an_ideal_solar_cell_0.5_μm_thick_by_direct_absorption_percent": 13.0}, "ground_state": {"method": "r²SCAN+U", "program": "our DFT code", "energy_above_hull_meV_per_atom": 51, "magnetic_order": "antiferromagnetic"}, "repeats": [{"of": "an absorption spectrum", "report": ["Where the record gives no value, any figure that this repeat has for it isn't a value either.", "Optical spectrum by independent particles, in VASP with r²SCAN+U, on the structure that r²SCAN+U relaxed in our DFT code, without excitons, local fields, phonons or spin–orbit coupling. It takes from our DFT code what the highest bands add to ε₁. VASP's own direct gap at our DFT code's k-point is 0.88 eV, against 1.03 in our DFT code. VASP's spectrum is moved to the first run's gaps in HSE06, which weren't repeated here.", "It gives: Kane energy of the transition across the least direct gap, 0.00 eV; photon energy at which absorption reaches 1 per μm, 0.99 eV; height of the onset of absorption above the band gap, 0.30 eV; refractive index at 589 nm, 2.37; electronic permittivity by independent particles, 5.38; long-wave birefringence by independent particles, 0.121; limiting solar efficiency of a film 500 nm thick, 14.4%.", "What follows moves so much on a coarser k-mesh that VASP's result doesn't count as converged, and so it is set aside: absorption coefficient at 589 nm, 1.10 per μm (0.99 per μm on the coarser); spread of the onset of absorption between polarisations, 2.09 eV (2.01 eV on the coarser); birefringence at 589 nm, 0.300 (0.313 on the coarser).", "A run of VASP's spectrum on a denser k-mesh didn't finish."]}], "notes_on_the_results": {"notes": ["Every transition is moved down by 0.10 eV, which makes the least direct gap 0.93 eV, as in HSE06. The band gap in HSE06 is 0.69 eV, and without phonons nothing is absorbed between the two.", "The transition across r²SCAN+U's least direct gap is forbidden or nearly so: its Kane energy 2|p|²/m is under 0.01 eV. The first transition at that point whose mean Kane energy is 1 eV or more lies 2.38 eV higher.", "Some polarisation reaches 1 per μm at 0.99 eV, and at 2.80 eV all of them do, a spread of 1.80 eV. The first polarisation lies along c and the last at 21° from a, 47° apart. In between, the strongest absorption falls back to 1.5 per μm, at 2.38 eV.", "Up to 8 eV, the mean ε₂, smoothed, has peaks of 0.44 at 1.2 eV and 5.4 at 4.5 eV.", "Light of 589 nm lies above the direct gap, so the index there is the real part of a complex one, which we haven't tested and which can change fast with the wavelength. The mean index rises by 0.1189 from 656 to 486 nm, for an Abbe number of 11.9, which doesn't count, since the crystal absorbs at or near those wavelengths.", "Sunlight (AM1.5G) offers 60.9 mA/cm² above the band gap of 0.69 eV, of which a film 500 nm thick on a mirror, with no reflection at its front, absorbs 35.3 by direct transitions. With only the radiative loss of a perfect absorber with that gap, a film's efficiency would be 13.0%.", "HSE06 can hold up moments and open a false gap in a compound of a 4d or 5d metal that is really a metal, as many ruthenates and molybdates are.", "The remaining notes are on the crystal's structure and ground state.", "The crystal lies 51 meV per atom above another structure of this formula, a measured one (COD 1544388) in space group C2/m."]}, "run_times": {"this_property": ["Our DFT code, HSE06 single point with band energies (24 atoms, 32 k-points, bands at 5 k-points, spin-polarised): 60 s on 16 vCPUs (AMD EPYC).", "Our DFT code, PBEsol+U single point, 2 runs (24 atoms, 12 k-points, spin-polarised): 6 to 7 s each on 4 vCPUs (AMD EPYC).", "Our DFT code, PBEsol+U search for the lowest filling of the orbitals (24 atoms, 12 k-points, spin-polarised, light settings): 57 s on 4 vCPUs (Intel Xeon).", "Our DFT code, HSE06 single point with band energies (24 atoms, 32 k-points, bands at 5 k-points, spin-polarised): 3.9 min on 16 vCPUs (AMD EPYC).", "Our DFT code, r²SCAN+U single point with independent-particle optics, 2 runs (24 atoms, 168 k-points, spin-polarised): 53 s (1 k-point for the optics, 50 empty bands) and 12 min (79 empty bands) on 16 vCPUs (AMD EPYC).", "Together these used 4.7 vCPU-hours."]}}